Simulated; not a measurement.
{"material": "amorphous Si₈₃N₁₇ at 2.247 g/cm³", "family": "covalent amorphous films", "design": {"base": "Si", "second": "N", "second_percent": 17, "third": null, "third_percent": 0, "fourth": null, "fourth_percent": 0, "packing": 91}, "nominal_atomic_percent": {"N": 17.0, "Si": 83.0}, "method": "One cell of this glass, which learned potentials quenched from the melt and DFT then relaxed. One cell's values scatter about the glass's. Springs hindered gas molecules from forming while it was hot, and where there is Si they also hinder any O from bonding to C or H. The density is an input. So fast a quench leaves far more dangling bonds than a real film has, and the composition may really crystallise or unmix. VASP then calculated the cells in r²SCAN+rVV10 at one k-point, without spin. A cell counts as relaxed if no force is over 0.15 eV/Å. A learned potential proposes how the ions follow a strain or a field, and directions in which it slides are pinned. That can leave one cell's modulus a fifth too high. The moduli are Voigt's averages, an upper bound. Neighbours are counted within 0.4 Å of the sum of their covalent radii but not across four-membered rings, and their means are over the atoms other than hydrogen. The mean bond length averages each kind of bond's median, and leaves out bonds to hydrogen. The formation energy is from the elements' crystals and molecules, whose runs had their own cutoff and k-meshes, with no correction. The electrons' responses are plain r²SCAN's. The spectrum is of independent electrons on a finer mesh, with the empty bands raised by HSE06's shift. The index is at 633 nm, from ε∞ in a finite field, with that spectrum's dispersion. A defect's absorption can pull a cell's index below √ε∞.", "check_against_measurements": {"summary": "Against measurements on deposited films, at their measured densities, this method's mean error, and its root-mean-square error in a change, were: Young's modulus 15% high and 31% (9 cases, and 4 with no value); index 31% high and 76% (10 cases, and 7 with no value); dielectric constant κ 4% low and 23% (13 cases, and 1 with no value). Over amorphous materials of all sorts, they were 1% high and 2% for 50 bond lengths, and 1% high and 13% for 53 coordination numbers. The index did no better than predicting no change. No formation energy or thermal conductivity was compared.", "properties": {"Young's modulus": {"bar": "missed, with an error in a change of 31%, against a bar of 22% and 143% for predicting no change", "least_change_taken_as_resolved": "37%"}, "dielectric constant κ": {"bar": "missed, with an error in a change of 23%, against a bar of 15% and 40% for predicting no change", "least_change_taken_as_resolved": "27%"}, "mean bond length": {"bar": "missed, with an error in a change of 2.7% among films, against a bar of 2% and 22% for predicting no change", "least_change_taken_as_resolved": "4%"}, "mean coordination number": {"bar": "missed, with an error in a change of 13% (15% among films), against a bar of 10% and 69% for predicting no change", "least_change_taken_as_resolved": "17%"}}, "failed": {"refractive index": "an error in a change of 76%, against a bar of 3.5% and 18% for predicting no change"}}, "atoms_in_the_cell": {"N": 18, "Si": 86}, "density_g_per_cm3": 2.247, "youngs_modulus_gpa": 120.766, "mean_coordination": 3.788, "mean_bond_length_angstrom": 2.225, "formation_energy_ev_per_atom": -0.045, "pressure_gpa": -4.13, "bulk_modulus_gpa": 69.319, "shear_modulus_gpa": 49.918, "hse06_gap_between_levels_at_gamma_ev": 0.363, "failures": ["It gave no response to a field. Its gap in r²SCAN is under 0.25 eV, which is too narrow for a finite field."], "structure_from_the_learned_potential": {"cubic_cell_side_angstrom": 12.539, "positions_angstrom": {"N": [[3.866, 0.012, 12.463], [2.891, 11.624, 4.907], [3.796, 2.669, 0.924], [4.336, 9.54, 12.382], [3.953, 5.437, 1.529], [2.236, 7.836, 0.981], [6.347, 1.558, 12.357], [1.861, 9.819, 3.137], [5.393, 0.829, 2.396], [1.873, 10.554, 0.56], [4.023, 11.046, 2.234], [3.268, 4.881, 11.479], [8.347, 3.6, 11.351], [9.16, 2.342, 8.977], [12.181, 9.102, 1.88], [0.198, 8.634, 4.712], [8.985, 0.984, 11.73], [5.821, 4.234, 12.365]], "Si": [[5.881, 10.864, 4.777], [9.375, 9.312, 3.933], [3.71, 10.227, 5.634], [5.603, 11.639, 2.586], [9.169, 10.555, 1.953], [11.713, 5.234, 3.579], [7.81, 12.075, 7.35], [7.855, 4.438, 6.585], [6.977, 5.922, 2.819], [9.044, 4.068, 8.526], [3.258, 12.342, 8.86], [11.443, 12.381, 8.403], [2.818, 7.297, 7.316], [10.437, 0.585, 0.126], [2.563, 2.716, 2.263], [9.806, 0.281, 2.417], [1.912, 4.404, 10.495], [10.211, 10.849, 9.66], [1.289, 2.15, 10.496], [11.658, 2.319, 11.605], [2.619, 11.396, 3.216], [12.367, 5.577, 10.693], [10.919, 9.19, 0.649], [4.765, 7.056, 5.836], [4.131, 6.363, 10.997], [8.608, 6.633, 6.271], [6.854, 8.188, 6.549], [2.468, 6.329, 1.836], [7.424, 0.216, 11.839], [11.213, 5.148, 8.538], [1.512, 5.888, 6.015], [11.813, 9.63, 3.559], [7.137, 3.147, 0.016], [5.974, 1.7, 3.836], [4.098, 3.249, 4.168], [10.164, 5.291, 1.639], [8.389, 2.073, 3.543], [4.847, 1.265, 0.756], [8.203, 3.951, 2.061], [1.129, 11.048, 11.56], [4.177, 4.229, 0.29], [9.417, 2.342, 10.726], [3.154, 8.269, 12.015], [4.006, 1.125, 7.054], [4.674, 5.343, 3.155], [11.833, 12.177, 3.433], [0.219, 4.162, 7.045], [10.621, 8.49, 9.314], [1.556, 9.026, 10.465], [11.848, 4.383, 0.18], [2.079, 0.22, 5.959], [7.036, 7.252, 0.857], [5.42, 5.031, 7.032], [6.267, 5.788, 11.699], [1.299, 0.695, 2.53], [3.776, 3.385, 6.649], [10.702, 7.122, 7.302], [0.919, 4.561, 1.963], [8.733, 7.02, 3.974], [9.343, 2.676, 5.656], [7.145, 9.057, 10.335], [2.679, 0.275, 11.101], [0.381, 1.297, 4.668], [11.616, 3.305, 5.119], [4.081, 10.268, 8.023], [1.974, 9.334, 8.214], [8.109, 5.094, 10.408], [3.581, 10.94, 0.592], [6.067, 9.224, 12.44], [7.142, 11.003, 0.912], [8.945, 7.408, 10.611], [5.938, 0.362, 5.941], [5.702, 8.559, 8.572], [1.115, 11.635, 7.837], [1.969, 3.345, 8.332], [4.496, 6.532, 8.715], [1.97, 8.824, 4.553], [2.921, 6.651, 4.209], [1.357, 9.251, 1.592], [9.377, 7.331, 0.448], [7.815, 11.315, 9.729], [12.14, 7.919, 11.018], [9.549, 1.208, 7.643], [11.29, 11.103, 11.771], [12.172, 7.077, 5.315], [7.913, 10.165, 5.717]]}}, "structure_relaxed_by_dft": {"cubic_cell_side_angstrom": 12.539, "positions_angstrom": {"N": [[3.859, 0.031, 12.477], [2.912, 11.651, 4.897], [3.799, 2.683, 0.952], [4.342, 9.552, 12.371], [3.991, 5.465, 1.51], [2.283, 7.844, 0.988], [6.349, 1.556, 12.386], [1.893, 9.834, 3.126], [5.379, 0.825, 2.42], [1.882, 10.562, 0.564], [4.032, 11.053, 2.228], [3.264, 4.896, 11.487], [8.336, 3.602, 11.347], [9.161, 2.353, 8.997], [12.209, 9.075, 1.871], [0.2, 8.645, 4.694], [8.965, 0.982, 11.73], [5.82, 4.226, 12.358]], "Si": [[5.892, 10.855, 4.771], [9.373, 9.303, 3.887], [3.73, 10.258, 5.649], [5.617, 11.628, 2.58], [9.189, 10.598, 1.908], [11.729, 5.247, 3.575], [7.797, 12.049, 7.361], [7.867, 4.461, 6.588], [6.984, 5.962, 2.852], [9.047, 4.082, 8.533], [3.278, 12.324, 8.891], [11.374, 12.221, 8.287], [2.816, 7.279, 7.308], [10.416, 0.599, 0.15], [2.542, 2.726, 2.264], [9.781, 0.312, 2.43], [1.92, 4.397, 10.505], [10.178, 10.787, 9.676], [1.272, 2.16, 10.521], [11.647, 2.325, 11.628], [2.631, 11.416, 3.21], [12.356, 5.568, 10.705], [11.018, 9.068, 0.56], [4.787, 7.049, 5.824], [4.14, 6.368, 10.997], [8.621, 6.637, 6.21], [6.882, 8.181, 6.514], [2.495, 6.322, 1.828], [7.404, 0.218, 11.837], [11.201, 5.152, 8.545], [1.501, 5.877, 6.006], [11.801, 9.632, 3.54], [7.14, 3.148, 0.033], [5.948, 1.705, 3.859], [4.066, 3.275, 4.158], [10.123, 5.341, 1.701], [8.363, 2.077, 3.547], [4.844, 1.276, 0.781], [8.176, 3.963, 2.077], [1.121, 11.076, 11.579], [4.179, 4.233, 0.289], [9.412, 2.349, 10.745], [3.17, 8.277, 12.016], [4.002, 1.141, 7.084], [4.69, 5.365, 3.139], [11.822, 12.174, 3.403], [0.199, 4.154, 7.048], [10.614, 8.455, 9.336], [1.561, 9.048, 10.502], [11.81, 4.392, 0.194], [2.08, 0.222, 5.966], [7.024, 7.242, 0.854], [5.426, 5.018, 7.009], [6.268, 5.781, 11.691], [1.295, 0.712, 2.563], [3.745, 3.395, 6.61], [10.692, 7.138, 7.304], [0.927, 4.582, 1.944], [8.872, 6.96, 3.897], [9.315, 2.667, 5.661], [7.132, 9.03, 10.335], [2.691, 0.298, 11.117], [0.358, 1.29, 4.695], [11.597, 3.317, 5.123], [4.086, 10.258, 8.028], [1.983, 9.306, 8.246], [8.083, 5.105, 10.398], [3.592, 10.944, 0.587], [6.071, 9.212, 12.439], [7.145, 11.002, 0.887], [8.937, 7.385, 10.617], [5.916, 0.35, 5.967], [5.72, 8.553, 8.536], [1.139, 11.581, 7.833], [1.965, 3.356, 8.339], [4.501, 6.518, 8.716], [1.971, 8.843, 4.534], [2.909, 6.65, 4.231], [1.383, 9.25, 1.593], [9.366, 7.347, 0.456], [7.786, 11.288, 9.737], [12.166, 7.912, 11.037], [9.514, 1.22, 7.661], [11.264, 11.124, 11.792], [12.163, 7.096, 5.315], [7.939, 10.165, 5.691]]}}, "run_times": ["melt and quenches on learned NEPs in LAMMPS, and an anneal on PET-MAD-S 1.6, 6 runs (97 to 104 atoms): 2,215 to 2,576 s each on 4 vCPUs (Intel Xeon).", "r²SCAN+rVV10 relaxation in VASP, 6 runs (97 to 104 atoms): 298 to 719 s each on 16 vCPUs (AMD EPYC, Intel Xeon).", "r²SCAN response to a field in VASP, with no result, 3 runs: 81 to 131 s each on 16 vCPUs (AMD EPYC).", "r²SCAN+rVV10 elastic constants in VASP, 6 runs (97 to 104 atoms): 711 to 1,669 s each on 16 vCPUs (AMD EPYC, Intel Xeon).", "HSE06 levels in VASP, 4 runs (97 to 104 atoms): 104 to 162 s each on 16 vCPUs (AMD EPYC).", "r²SCAN optical spectrum in VASP, 4 runs (97 to 104 atoms): 440 to 1,133 s each on 16 vCPUs (AMD EPYC).", "r²SCAN response to a field in VASP (97 atoms): 3,668 s on 16 vCPUs (AMD EPYC).", "r²SCAN response to a field in VASP (again, by damped steps, as the Born charges had missed their sum rule) (97 atoms): 12,339 s on 16 vCPUs (AMD EPYC).", "r²SCAN+rVV10 force constants in VASP (97 atoms): 664 s on 16 vCPUs (AMD EPYC)."]}